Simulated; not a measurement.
{"formula": "LiScGeS3", "space_group": "P2_1/m", "property": "band gap", "method": {"name": "HSE06, without phonons or spin–orbit coupling, but for the values that name the coupling", "program": "dft", "known_error": "In our tests on 150 semiconductors to which it gave 1 to 4 eV, HSE06 missed the measured gap by 0.3 eV on average, and was up to about 1 eV too narrow in ionic ones."}, "notes": ["HSE06's band edges were sought on its k-mesh, at points where the ground state's bands lie at or near their edges, and where its own levels pointed to a narrower gap. So a place that symmetry doesn't fix is usually taken from those bands, and is only rough.", "Coordinates of k are in the reciprocal axes of the conventional cell."], "caution": "The crystal's structure or ground state is in some doubt; see the notes after the results.", "values": {"band_gap_eV": 1.84, "gap_type": "indirect", "valence_top_at": "near k = (0.03, 0.08, 0.02)", "conduction_bottom_at": "zone-boundary point k = (0.5, 0, −0.5)", "least_direct_gap_eV": 1.92, "least_direct_gap_at": "near k = (0.33, 0, 0)", "band_gap_with_spin_orbit_eV": 1.83}, "structure": {"cell": {"a": 6.168, "b": 3.635, "c": 10.685, "beta": 101.45}, "sites": [["Li", "2e", 0.0472, 0.25, 0.1538], ["Sc", "2e", 0.547, 0.25, 0.1496], ["Ge", "2e", 0.3631, 0.25, 0.5681], ["S", "2e", 0.2383, 0.25, 0.947], ["S", "2e", 0.6601, 0.25, 0.7517], ["S", "2e", 0.8373, 0.25, 0.3567]], "relaxed_in": "r²SCAN+rVV10", "starting_structure": "a calculated one from the Open Quantum Materials Database"}, "ground_state": {"method": "r²SCAN+rVV10", "program": "dft", "energy_above_hull_meV_per_atom": 37, "band_gap_eV": 1.31, "magnetic_order": "none"}, "notes_on_the_results": {"notes": ["The gap with spin–orbit coupling is HSE06's, less the 0.01 eV that the coupling takes from the gap in r²SCAN on this structure.", "The remaining notes are on the crystal's structure and ground state.", "The crystal's relaxation moved far from the starting structure."]}, "run_times": {"this_property": ["HSE06 single point with band energies (12 atoms, 72 k-points, bands at 8 k-points): 15 s on 16 vCPUs (AMD EPYC).", "r²SCAN single point, 2 runs (12 atoms): 7 s (48 k-points) and 14 s (180 k-points) on 4 vCPUs (Intel Xeon).", "r²SCAN single point with band energies (12 atoms, 48 k-points, bands at 93 k-points): 6 s on 16 vCPUs (AMD EPYC).", "r²SCAN single point with band energies, 2 runs (12 atoms, 48 k-points): 9 s (bands at 15 k-points) and 10 s (bands at 45 k-points) on 4 vCPUs (Intel Xeon).", "r²SCAN+SOC single point with band energies (12 atoms, 48 k-points, with a search for the band edges over many further k-points): 7 s on 16 vCPUs (AMD EPYC).", "Together these used 10 vCPU-minutes.", "Of these, the runs added for a study of the band edges with spin–orbit coupling (methods run: r²SCAN, r²SCAN+SOC) used 6.1 vCPU-minutes.", "A calculation may also rest on runs that weren't added for it."]}}